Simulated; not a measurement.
{"reaction": "[Cu(C₆H₈N₃O₂)(H₂O)₄]⁺ + e⁻ ⇌ [Cu(C₆H₈N₃O₂)(H₂O)] + 3 H₂O", "what": "Reduction of Cu(II) with 1 × L-histidinate, at a net charge of +1, to Cu(I), with no proton", "ligand": {"name": "L-histidinate", "as_a_neutral_molecule": "C₆H₉N₃O₂", "SMILES_without_its_movable_protons,_and_with_its_donors_numbered": "[NH2:1][C@@H](Cc1c[n-:5]c[n:4]1)C([O-:2])=[O:3]"}, "about": "An equilibrium in water at 25 °C and infinite dilution, of the sort that decides what wet etches, cleans and polishes dissolve and keep in solution. A complex here has one central atom, and is given in its lowest form found, with whatever number of bound waters that has. Ions and ligands are crossed to fill series, so many of these species would really precipitate, polymerise or react further, or form too slowly to be seen, and none of that is considered.", "series": ["Reduction of M(II) with 1 × L-histidinate, at a net charge of +1, to M(I), with no proton", "Reduction of Cu(II) with 1 × L, at a net charge of +1, to Cu(I), with no proton", "Reduction of Cu(II) with n × L-histidinate, at a net charge of +2 − n, to Cu(I), with no proton", "Reduction of Cu(II) with 1 × L-histidinate, at a net charge of q, to Cu(I), with no proton"], "method": {"solvent": "There are two models of the water, both inside a continuum. The fuller one gives each solute 12 explicit outer waters, beyond any that are bound to its centre. The other has no outer waters. The continuum has no hydrogen bonds, and hydrates small or highly charged ions too weakly, so without outer waters a reaction that neutralises charge is often too favourable by many powers of ten.", "structures": "The learned potential OrbMol-v2, with a cheap continuum and corrections from DFT, searched the number of bound waters, the donors, the protons' places, the shape and the conformation. The lowest forms were then relaxed in B3LYP-D4 by PySCF, in C-PCM water with SMD's radii, with def2-SVP on H to F, def2-TZVP on heavier atoms (less the main groups' f functions), and diffuse functions on N, chalcogens and halogens. They were ranked by their free energy in ωB97M-V, the main method, less 8 kJ/mol for each bound water, which is our estimate of its gain from outer waters. The lowest was given outer waters, as were any close second and any likely form with one or two more bound waters, which may last only among outer ones. The lowest of those was then taken, by that method and the potential's vibrations, or by DFT's own where those were in doubt. It's used in every method. The model with no outer waters uses the form from which that cluster was begun, which needn't be its own lowest. Except under its clusters, a species is described below as it is with no outer waters.", "outer_waters": "The learned potential searched about 250 arrangements of the outer waters on that form, and B3LYP-D4 relaxed the whole of the likeliest cluster in which the solute keeps its protons and ligands. Its vibrations are from one-sided differences of DFT's forces, less the potential's estimate of their anharmonic error. A solute X has the chemical potential of X(H₂O)₁₂, less that of (H₂O)₁₂ at a twelfth of the liquid's concentration. One minimum so stands for the liquid's many arrangements. Bound waters may come off as it relaxes, which leaves more than 12 outer ones, and those further ones are subtracted at water's own chemical potential. The solute's conformation isn't searched again among the waters, so it may keep an inner hydrogen bond that they would really open. A free ligand, or an ion with only water's ligands, usually has the mean of two or three independent searches. Any CCSD(T) value with outer waters is ωB97M-V's, plus what CCSD(T) changes in the reaction without them, in which each proton is for this counted as H₃O⁺ less H₂O. There is none if a species has another form among the waters.", "free_energies": "All methods share the terms for nuclear motion: a rigid rotor with B3LYP-D4's unscaled harmonic vibrations, from differences of its forces, with Grimme's free-rotor entropy for modes under about 100 cm⁻¹. Small imaginary wavenumbers, which waters' nearly free turns often give, count as real. The terms include the spin's multiplicity and the symmetry number, which for a complex and its clusters is that of its donors on the nearest ideal polyhedron, halved if it's chiral and its ligand isn't. A linear complex has the whole molecule's, if that is larger. Other forms, conformers and orbital degeneracy aren't counted. Solutes are at 1 mol/L, and water is the pure liquid.", "energies": "Final energies are single points by PySCF, in the def2-TZVPD basis with density fitting, in SMD's continuum of water at 25 °C, with SMD18's radii for Br and I and at least 2 Å for each metal. Elements past Kr have def2's scalar-relativistic core potentials, and there is no other relativity, no spin–orbit coupling and no counterpoise correction. The second continuum is C-PCM, with 1.2 times the van der Waals radii (1.32 Å for H, and at least 2.4 Å for metals) and no surface tensions. The values in a vacuum are on the same structures. There most ions with two or more negative charges don't bind their last electrons, which only the basis holds in. Open shells are unrestricted. Several fillings of the centre's open shell were tried where its levels lie close.", "water": "With outer waters, a water molecule's chemical potential is the step from (H₂O)₁₂ to (H₂O)₁₃, by the means of about 16 searches of each. Without them, it's that of one molecule in the continuum, at 55.34 mol/L.", "protons": "With outer waters, the proton's chemical potential is calculated, as the step from (H₂O)₁₂ to H⁺(H₂O)₁₂. Without them it isn't calculated: its hydration free energy is −1112.5 kJ/mol, which Tissandier and colleagues derived from measurements (as given by Kelly, Cramer and Truhlar, J. Phys. Chem. B 111, 408).", "electrons": "The electron is at the standard hydrogen electrode, with H₂ gas at 1 bar calculated in the same method.", "properties": "Charges, spins and Wiberg's bond orders are of ωB97M-V's orbitals in SMD, in intrinsic atomic orbitals that are built on the free atoms' Hartree–Fock orbitals. The frontier levels are that calculation's too, where the lowest empty one is often a diffuse state, and the dipole is about the centre of mass.", "tests": "Of 464 species that were searched again with twice the starts, 13 came out over 14 kJ/mol lower with outer waters, which is 2.5 powers of ten in a constant, and 13 as much higher. The largest fall was 25 kJ/mol. Of 925 searches of outer waters on ions that had several, 1 ended over 25 kJ/mol above their middle one, or the lower of two. Such a stray is left out, but wouldn't be noticed in a complex with a ligand, which nearly always has only one. In 189 reactions with no outer waters, ωB97M-V/def2-QZVPPD was 2.9 kJ/mol from the main method on average (4.2% of their free energies' mean size). In 189 reactions with no outer waters, ωB97M-V by Psi4 was 0.9 kJ/mol from the main method on average (1.3% of their free energies' mean size).", "runs": "The runs below include those on rival forms, whose warnings needn't apply to the forms that are used."}, "results": [{"model": "with 12 outer waters", "equation": "[Cu(C₆H₈N₃O₂)(H₂O)₄]⁺ + e⁻ ⇌ [Cu(C₆H₈N₃O₂)(H₂O)] + 3 H₂O", "known_error": "Against 76 potentials that were measured, or follow from measured constants, ωB97M-V's values with 12 outer waters were 0.20 V off on average (34% of their mean size), with a mean error of +0.12. The other methods' average misses were: PBE0-D3(BJ) 0.19, r²SCAN-D4 0.31, CCSD(T) 0.08 (on 12). Between like-charged cases that differ only in the ion or the ligand, the 104 changes were off by 35% of their measured mean size, and 96% of the 83 of 0.2 V or more had the right sign. Within one oxidation state, the 46 changes were off by 14% of their measured mean size, and 100% of the 35 of 0.2 V or more had the right sign. The check of ωB97M-V, whose marks were 0.3 V, 50% and 85%, was passed. For the 4 with this case's charges, the mean error was +0.19. For the 12 with this ion, the mean error was −0.09, with a standard deviation of 0.09. Too few have this ligand to give an error for those.", "scatter": "Independent searches of one solute's outer waters scatter by about 6 kJ/mol, which here is a standard deviation of about 0.08 in the value.", "standard potential against the hydrogen electrode, in V": {"ωB97M-V": -0.1, "PBE0-D3(BJ)": 0.02, "r²SCAN-D4": -0.26}, "agreement": "The 3 methods differ in sign, and span 0.28, or 280% of ωB97M-V's value. They share the structures and the model of the water, whose errors aren't in that spread."}, {"model": "with no outer waters", "equation": "[Cu(C₆H₈N₃O₂)(H₂O)₄]⁺ + e⁻ ⇌ [Cu(C₆H₈N₃O₂)(H₂O)] + 3 H₂O", "known_error": "Against 76 potentials that were measured, or follow from measured constants, ωB97M-V's values with no outer waters were 0.47 V off on average (83% of their mean size), with a mean error of +0.43. The other methods' average misses were: PBE0-D3(BJ) 0.36, r²SCAN-D4 0.27, LC-ωPBE-D3(BJ) 0.44, CCSD(T) 0.29 (on 12). Between like-charged cases that differ only in the ion or the ligand, the 104 changes were off by 29% of their measured mean size, and 99% of the 83 of 0.2 V or more had the right sign. Within one oxidation state, the 46 changes were off by 18% of their measured mean size, and 100% of the 35 of 0.2 V or more had the right sign. The check of ωB97M-V, whose marks were 0.3 V, 50% and 85%, was missed. For the 4 with this case's charges, the mean error was +0.48. For the 12 with this ion, the mean error was +0.38, with a standard deviation of 0.18. Too few have this ligand to give an error for those.", "standard potential against the hydrogen electrode, in V": {"ωB97M-V": 0.32, "PBE0-D3(BJ)": 0.12, "r²SCAN-D4": -0.12, "LC-ωPBE-D3(BJ)": 0.37}, "agreement": "The 4 methods differ in sign, and span 0.49, or 153% of ωB97M-V's value. They share the structures and the model of the water, whose errors aren't in that spread.", "in_another_continuum": {"ωB97M-V in C-PCM": 0.35}}], "free_energy's_parts_kJ_per_mol, with H₂ as the reductant": {"ωB97M-V energy in a vacuum": 1071.0, "ωB97M-V SMD solvation": 126.2, "the protons' cited hydration": -1112.5, "B3LYP-D4 nuclear motion, with spin and symmetry": -115.1, "total with no outer waters": -30.4, "ωB97M-V change to the model with outer waters": 40.5, "total with 12 outer waters": 10.1}, "species": [{"species": "[Cu(C₆H₈N₃O₂)(H₂O)₄]⁺", "spin": "doublet", "spins_tried": ["doublet"], "ωB97M-V_⟨S²⟩": 0.752, "coordination_number": 6, "shape": "octahedral", "opposite_each_other": ["H₂O and H₂O", "H₂O and amine N of C₆H₈N₃O₂", "H₂O and ring N (like atom 4) of C₆H₈N₃O₂"], "bonds_to_the_centre": [{"donor": "ring N (like atom 4) of C₆H₈N₃O₂", "B3LYP-D4_lengths_Å": [1.978], "ωB97M-V_bond_orders": [0.27]}, {"donor": "amine N of C₆H₈N₃O₂", "B3LYP-D4_lengths_Å": [2.034], "ωB97M-V_bond_orders": [0.26]}, {"donor": "H₂O", "B3LYP-D4_lengths_Å": [2.076, 2.079, 2.381, 2.432], "ωB97M-V_bond_orders": [0.15, 0.15, 0.06, 0.06]}], "ωB97M-V_charges_e": {"Cu": 1.38, "C₆H₈N₃O₂": -0.56, "H₂O, on average": 0.04}, "ωB97M-V_spin_on_the_centre": 0.73, "the_ligands'_movable_protons_are_on": {"ring N (like atom 5)": 1}, "most_positive_proton": {"on": "O", "ωB97M-V_charge_e": 0.436, "B3LYP-D4_bond_length_Å": 0.971}, "ωB97M-V_levels_eV": {"highest filled": -9.105, "lowest empty": -0.504}, "ωB97M-V_dipole_D": 22.74, "ωB97M-V_SMD_solvation_energy_kJ_per_mol": -446.2, "B3LYP-D4_zero_point_energy_kJ_per_mol": 655.9, "symmetry_number": 1, "searched": {"relaxations by the learned potential": 264, "constitutions ranked by DFT": 32, "forms that DFT began to relax": 9}, "other_forms": [{"form": "[Cu(C₆H₈N₃O₂)(H₂O)₂]⁺", "spin": "doublet", "shape": "square pyramidal", "donors": {"amine N of C₆H₈N₃O₂": 1, "ring N (like atom 4) of C₆H₈N₃O₂": 1, "carboxyl O of C₆H₈N₃O₂": 1, "H₂O": 2}, "the_ligands'_movable_protons_are_on": {"ring N (like atom 5)": 1}, "free_energy_above_it_with_no_outer_waters_kJ_per_mol": {"ωB97M-V": -8.8, "PBE0-D3(BJ)": -9.5, "r²SCAN-D4": -6.6, "LC-ωPBE-D3(BJ)": -14.1}}, {"form": "[Cu(C₆H₈N₃O₂)(H₂O)₃]⁺", "spin": "doublet", "shape": "square pyramidal", "donors": {"amine N of C₆H₈N₃O₂": 1, "ring N (like atom 4) of C₆H₈N₃O₂": 1, "H₂O": 3}, "the_ligands'_movable_protons_are_on": {"ring N (like atom 5)": 1}, "free_energy_above_it_with_no_outer_waters_kJ_per_mol": {"ωB97M-V": 5.3, "PBE0-D3(BJ)": 2.2, "r²SCAN-D4": 4.2, "LC-ωPBE-D3(BJ)": 0.5}}], "B3LYP-D4_harmonic_wavenumbers_cm⁻¹": "37 49 60 66 77 87 94 98 108 117 130 144 155 168 177 201 208 222 227 236 277 286 298 328 340 345 364 398 416 453 471 506 520 564 580 606 615 659 667 677 693 722 800 826 840 864 897 919 949 998 1041 1083 1102 1116 1164 1179 1219 1245 1298 1322 1349 1367 1375 1428 1446 1486 1540 1560 1578 1582 1588 1591 1605 1631 3043 3051 3140 3279 3287 3293 3469 3539 3596 3736 3742 3766 3811 3817 3818 3843", "B3LYP-D4_atoms_Å": "Cu 0.000 0.000 0.000; N -1.170 1.118 -1.233; C -0.852 2.533 -1.504; C -0.559 3.275 -0.190; C 0.743 2.869 0.419; C 1.781 3.645 0.874; N 2.751 2.768 1.309; C 2.314 1.512 1.115; N 1.099 1.540 0.578; C 0.287 2.683 -2.538; O 0.755 1.638 -3.077; O 0.646 3.856 -2.798; H -2.101 1.059 -0.811; H -1.221 0.603 -2.116; H -1.735 3.007 -1.967; H -1.391 3.077 0.507; H -0.548 4.356 -0.375; H 1.905 4.723 0.921; H 2.886 0.622 1.363; O 1.111 -1.274 1.204; O 1.336 -0.674 -1.853; O -1.200 -1.607 -0.549; O -1.544 0.284 1.857; H 3.654 3.022 1.708; H 0.968 -1.112 2.152; H 0.897 -2.212 1.069; H 1.168 0.168 -2.354; H 2.273 -0.642 -1.611; H -0.771 -2.102 -1.268; H -1.336 -2.256 0.162; H -1.653 1.239 1.985; H -2.437 -0.034 1.653", "forms_compared_with_outer_waters": {"about": "Each is from its own search, and as DFT left it. Their free energies are by ωB97M-V and B3LYP-D4's vibrations, since the learned potential's were in doubt here.", "forms": [{"form": "[Cu(C₆H₈N₃O₂)(H₂O)₄]⁺", "spin": "doublet", "shape": "octahedral", "donors": {"amine N of C₆H₈N₃O₂": 1, "ring N (like atom 4) of C₆H₈N₃O₂": 1, "H₂O": 4}, "the_ligands'_movable_protons_are_on": {"ring N (like atom 5)": 1}, "free_energy_kJ_per_mol": 0}, {"form": "[Cu(C₆H₈N₃O₂)(H₂O)₂]⁺", "spin": "doublet", "shape": "square pyramidal", "donors": {"amine N of C₆H₈N₃O₂": 1, "ring N (like atom 4) of C₆H₈N₃O₂": 1, "carboxyl O of C₆H₈N₃O₂": 1, "H₂O": 2}, "the_ligands'_movable_protons_are_on": {"ring N (like atom 5)": 1}, "free_energy_kJ_per_mol": 9}]}, "its_clusters_with_outer_waters": [{"hydrogen_bonds_given_to_the_outer_waters": 6, "hydrogen_bonds_taken_from_them": 6, "ωB97M-V_charge_on_them_e": 0.08, "B3LYP-D4_bonds_to_the_centre_Å": {"ring N (like atom 4) of C₆H₈N₃O₂": [1.994], "amine N of C₆H₈N₃O₂": [2.042], "H₂O": [2.035, 2.065, 2.412, 2.53]}, "ωB97M-V_chemical_potential_less_that_with_no_outer_waters_kJ_per_mol": -29.0}], "the_first_cluster's_B3LYP-D4_atoms_Å": "Cu 0.000 0.000 0.000; N -1.346 1.116 -1.053; C -1.110 2.537 -1.368; C -0.681 3.292 -0.100; C 0.694 2.916 0.348; C 1.755 3.722 0.683; N 2.793 2.874 1.000; C 2.370 1.605 0.853; N 1.103 1.598 0.457; C -0.109 2.741 -2.521; O 0.268 1.732 -3.198; O 0.258 3.918 -2.737; H -2.197 1.047 -0.489; H -1.545 0.595 -1.909; H -2.055 2.982 -1.724; H -1.421 3.078 0.689; H -0.716 4.371 -0.286; H 1.852 4.803 0.719; H 2.987 0.731 1.036; O 1.295 -1.213 0.996; O 1.196 -0.529 -2.027; O -1.259 -1.596 -0.366; O -1.357 0.450 2.087; H 3.727 3.153 1.295; H 0.947 -1.438 1.890; H 1.482 -2.075 0.526; H 0.872 0.269 -2.503; H 2.162 -0.386 -1.918; H -0.885 -2.182 -1.073; H -1.423 -2.164 0.432; H -1.416 1.394 2.293; H -2.290 0.128 1.988; O -0.058 -1.525 3.343; H -0.529 -0.686 3.108; H 0.206 -1.456 4.272; O -3.769 -0.783 1.798; H -3.306 -1.639 1.910; H -3.975 -0.757 0.836; O 2.936 4.502 -2.866; H 3.089 5.191 -3.530; H 1.958 4.363 -2.862; O 3.014 1.881 -3.826; H 3.179 2.808 -3.540; H 2.039 1.797 -3.725; O -3.959 0.624 -3.173; H -4.654 0.424 -3.819; H -3.116 0.345 -3.606; O 1.915 -3.455 -0.327; H 1.250 -3.493 -1.045; H 2.748 -3.190 -0.789; O -3.961 -1.080 -0.967; H -4.017 -0.449 -1.721; H -3.005 -1.286 -0.886; O 4.159 -2.634 -1.717; H 5.014 -2.810 -1.297; H 4.127 -1.658 -1.838; O -1.517 -0.141 -4.215; H -1.216 -0.971 -3.813; H -0.858 0.529 -3.921; O -1.898 -2.928 1.895; H -1.923 -3.895 1.952; H -1.231 -2.625 2.555; O 3.896 0.123 -1.977; H 4.145 0.626 -1.188; H 3.662 0.803 -2.668; O 0.041 -2.887 -2.339; H -0.284 -3.165 -3.208; H 0.527 -2.030 -2.463"}, {"species": "[Cu(C₆H₈N₃O₂)(H₂O)]", "spin": "singlet", "coordination_number": 3, "shape": "distorted trigonal planar", "bonds_to_the_centre": [{"donor": "ring N (like atom 4) of C₆H₈N₃O₂", "B3LYP-D4_lengths_Å": [1.959], "ωB97M-V_bond_orders": [0.23]}, {"donor": "amine N of C₆H₈N₃O₂", "B3LYP-D4_lengths_Å": [2.104], "ωB97M-V_bond_orders": [0.13]}, {"donor": "H₂O", "B3LYP-D4_lengths_Å": [2.034], "ωB97M-V_bond_orders": [0.14]}], "ωB97M-V_charges_e": {"Cu": 0.72, "C₆H₈N₃O₂": -0.81, "H₂O": 0.08}, "the_ligands'_movable_protons_are_on": {"ring N (like atom 5)": 1}, "most_positive_proton": {"on": "O", "ωB97M-V_charge_e": 0.436, "B3LYP-D4_bond_length_Å": 0.971}, "ωB97M-V_levels_eV": {"highest filled": -8.169, "lowest empty": 0.63}, "ωB97M-V_dipole_D": 24.88, "ωB97M-V_SMD_solvation_energy_kJ_per_mol": -227.6, "B3LYP-D4_zero_point_energy_kJ_per_mol": 457.9, "symmetry_number": 1, "searched": {"relaxations by the learned potential": 264, "constitutions ranked by DFT": 32, "forms that DFT began to relax": 9}, "B3LYP-D4_harmonic_wavenumbers_cm⁻¹": "24 43 46 64 82 128 135 141 154 205 238 303 322 343 372 385 420 500 539 560 606 656 672 693 737 800 820 854 877 922 947 994 1026 1052 1083 1125 1149 1153 1230 1257 1278 1307 1352 1371 1377 1427 1432 1477 1531 1578 1579 1593 1621 3029 3085 3118 3277 3284 3467 3535 3600 3757 3827", "B3LYP-D4_atoms_Å": "Cu 0.000 0.000 0.000; N -1.618 0.611 1.197; C -1.778 -0.188 2.426; C -0.427 -0.340 3.161; C 0.530 -1.307 2.536; C 1.161 -2.383 3.115; N 1.944 -2.944 2.129; C 1.782 -2.227 0.999; N 0.933 -1.228 1.209; C -2.823 0.404 3.406; O -3.078 1.636 3.327; O -3.327 -0.398 4.240; H -1.485 1.591 1.466; H -2.495 0.599 0.671; H -2.135 -1.187 2.135; H -0.617 -0.678 4.189; H 0.036 0.660 3.235; H 1.120 -2.785 4.124; H 2.286 -2.457 0.062; O 0.099 0.827 -1.855; H 2.546 -3.759 2.232; H 0.569 0.312 -2.530; H -0.756 1.056 -2.254", "forms_compared_with_outer_waters": {"about": "Each is from its own search, and as DFT left it. Their free energies are by ωB97M-V and the learned potential's vibrations, and are unsure by about 10 kJ/mol. ", "forms": [{"form": "[Cu(C₆H₈N₃O₂)(H₂O)]", "spin": "singlet", "shape": "trigonal planar", "donors": {"amine N of C₆H₈N₃O₂": 1, "ring N (like atom 4) of C₆H₈N₃O₂": 1, "H₂O": 1}, "the_ligands'_movable_protons_are_on": {"ring N (like atom 5)": 1}, "free_energy_kJ_per_mol": 0}, {"form": "[Cu(C₆H₈N₃O₂)(H₂O)]", "spin": "singlet", "shape": "T-shaped", "donors": {"amine N of C₆H₈N₃O₂": 1, "ring N (like atom 4) of C₆H₈N₃O₂": 1, "H₂O": 1}, "the_ligands'_movable_protons_are_on": {"ring N (like atom 5)": 1}, "free_energy_kJ_per_mol": 5}]}, "its_clusters_with_outer_waters": [{"hydrogen_bonds_given_to_the_outer_waters": 3, "hydrogen_bonds_taken_from_them": 5, "ωB97M-V_charge_on_them_e": -0.08, "B3LYP-D4_bonds_to_the_centre_Å": {"ring N (like atom 4) of C₆H₈N₃O₂": [2.031], "amine N of C₆H₈N₃O₂": [2.055], "H₂O": [2.026]}, "ωB97M-V_chemical_potential_less_that_with_no_outer_waters_kJ_per_mol": -22.6}], "the_first_cluster's_B3LYP-D4_atoms_Å": "Cu 0.000 0.000 0.000; N -1.396 1.300 -0.765; C -1.629 1.196 -2.217; C -0.288 1.231 -2.991; C 0.494 -0.041 -2.900; C 0.788 -0.961 -3.882; N 1.480 -1.977 -3.262; C 1.584 -1.676 -1.955; N 0.998 -0.510 -1.694; C -2.404 -0.077 -2.589; O -2.773 -0.171 -3.789; O -2.604 -0.960 -1.708; H -2.285 1.239 -0.267; H -1.024 2.231 -0.554; H -2.236 2.047 -2.569; H 0.304 2.077 -2.602; H -0.499 1.443 -4.047; H 0.565 -0.973 -4.945; H 2.081 -2.314 -1.228; O -3.290 -1.112 0.922; O 0.600 -0.418 1.889; H 1.807 -2.864 -3.680; H -2.884 -1.973 1.160; H -3.013 -0.970 -0.015; H 0.182 0.270 2.469; H 0.367 -1.317 2.249; O 2.605 1.771 -0.392; H 2.956 1.256 0.373; H 2.135 1.094 -0.916; O -1.462 -3.449 -1.481; H -2.060 -3.960 -2.082; H -1.737 -2.512 -1.615; O 3.276 0.217 1.810; H 2.343 -0.100 1.888; H 3.792 -0.571 1.583; O -3.098 1.217 2.266; H -3.763 1.195 2.969; H -3.151 0.329 1.822; O 0.814 -4.995 -1.443; H 0.064 -4.354 -1.452; H 1.398 -4.684 -0.735; O 2.097 -4.692 -3.864; H 3.019 -4.976 -3.772; H 1.680 -4.881 -2.987; O -2.017 -3.611 1.162; H -1.825 -3.651 0.187; H -2.530 -4.407 1.368; O -3.116 -4.694 -3.254; H -3.415 -3.901 -3.771; H -3.918 -5.038 -2.834; O -3.800 -2.482 -4.692; H -3.440 -1.632 -4.310; H -4.758 -2.349 -4.748; O -0.562 1.713 3.002; H -0.511 1.966 3.935; H -1.526 1.562 2.805; O 0.606 3.314 0.928; H 0.239 2.755 1.643; H 1.278 2.755 0.480; O 0.003 -2.856 2.798; H 0.754 -3.461 2.701; H -0.701 -3.212 2.198"}], "run_times": ["a search by a learned potential (OrbMol-v2, with a cheap continuum), with single points and forces by B3LYP-D4 in C-PCM water in PySCF, 2 runs (29 to 35 atoms): 953 to 1,846 s each on 16 vCPUs (AMD EPYC).", "relaxation of the likeliest forms by B3LYP-D4 in C-PCM water, in PySCF, 2 runs (29 to 32 atoms): 1,320 to 2,746 s each on 16 vCPUs (AMD EPYC).", "a search by a learned potential (OrbMol-v2, with a cheap continuum), with single points by B3LYP-D4 in C-PCM water in PySCF (3 atoms): 18 s on 8 vCPUs (AMD EPYC).", "relaxation of the likeliest forms by B3LYP-D4 in C-PCM water, in PySCF (3 atoms): 17 s on 4 vCPUs (AMD EPYC).", "vibrations by B3LYP-D4 in C-PCM water, in PySCF, 2 runs (2 to 3 atoms): 5 to 7 s each on 4 vCPUs (AMD EPYC).", "def2-TZVPD single points in PySCF, in four functionals in SMD water, and in ωB97M-V also in C-PCM and a vacuum, 6 runs (2 to 23 atoms): 5 to 1,663 s each on 4 vCPUs (AMD EPYC).", "def2-TZVPD single points in PySCF, in four functionals in SMD water, and in ωB97M-V also in C-PCM and a vacuum, 4 runs (26 to 32 atoms): 1,110 to 2,058 s each on 8 vCPUs (AMD EPYC, Intel Xeon).", "vibrations by B3LYP-D4 in C-PCM water, in PySCF, 2 runs (23 to 26 atoms): 571 to 1,548 s each on 16 vCPUs (AMD EPYC, Intel Xeon).", "vibrations by B3LYP-D4 in C-PCM water, in PySCF, 2 runs (29 to 32 atoms): 875 to 1,277 s each on 32 vCPUs (AMD EPYC).", "a search of outer waters by a learned potential (OrbMol-v2, with a cheap continuum), 4 runs (59 to 68 atoms): 1,029 to 1,927 s each on 32 vCPUs (AMD EPYC).", "relaxation with outer waters by B3LYP-D4 in C-PCM water, in PySCF, 3 runs (62 to 68 atoms): 1,051 to 2,834 s each on 32 vCPUs (AMD EPYC).", "def2-TZVPD single points in PySCF, in three functionals in SMD water (68 atoms): 1,745 s on 60 vCPUs (Intel Xeon).", "def2-TZVPD single points in PySCF, in three functionals in SMD water, 3 runs (59 to 62 atoms): 1,265 to 1,901 s each on 32 vCPUs (AMD EPYC, Intel Xeon).", "vibrations with outer waters by B3LYP-D4 in C-PCM water, in PySCF, 14 runs (62 to 68 atoms): 2,306 to 4,463 s each on 32 vCPUs (AMD EPYC, Intel Xeon).", "vibrations with outer waters in PySCF, with no result as it passed its time limit: 10,804 s on 32 vCPUs (Intel Xeon).", "vibrations with outer waters by B3LYP-D4 in C-PCM water, in PySCF (62 atoms): 2,677 s on 60 vCPUs (Intel Xeon).", "a search for forms with more bound waters by a learned potential (OrbMol-v2, with a cheap continuum), with single points by B3LYP-D4 in C-PCM water in PySCF (26 atoms): 90 s on 8 vCPUs (Intel Xeon).", "relaxation with outer waters by B3LYP-D4 in C-PCM water, in PySCF (59 atoms): 1,450 s on 16 vCPUs (AMD EPYC).", "relaxation by B3LYP-D4 in C-PCM water, in PySCF (2 atoms): 17 s on 4 vCPUs (AMD EPYC)."]}